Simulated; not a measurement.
{"formula": "K3TiCl6", "space_group": "P2_1/c", "property": "band gap and magnetic moments under pressure", "method": {"name": "r²SCAN+U+rVV10 (U = 1.4 eV on Ti), from cells of slightly less and more volume with the shape and atoms relaxed, at 0 K", "program": "dft", "known_error": "In our tests of r²SCAN on nine mostly stiff crystals without moments, the gap's dE/d ln V was on average 1.0 eV from the measured one and its dE/dP 7 meV per GPa, though a soft crystal's error per GPa can be many times that, and those tests say nothing of a magnet's slopes."}, "notes": ["The remaining notes are on the crystal's structure and ground state.", "In our tests on five chlorides and bromides, the gap in r²SCAN with a U was up to 1.5 eV too narrow.", "r²SCAN+U+rVV10 can choose the wrong magnetic order, or give one to a crystal that really has none.", "A U can give moments to a compound with one d electron that really has none, as it does the metal SrVO₃, and VO₂, whose ions really pair."], "caution": "Some of these results are doubtful; see the notes after them.", "structure": {"cell": {"a": 12.515, "b": 7.498, "c": 11.935, "beta": 107.92}, "sites": [["K", "4e", 0.0949, 0.0509, 0.3571], ["K", "4e", 0.3161, 0.5647, 0.2636], ["K", "4e", 0.3193, 0.0717, 0.1181], ["Ti", "2a", 0, 0, 0], ["Ti", "2d", 0.5, 0, 0.5], ["Cl", "4e", 0.096, 0.2236, 0.6005], ["Cl", "4e", 0.1202, 0.5045, 0.3797], ["Cl", "4e", 0.1298, 0.6829, 0.6511], ["Cl", "4e", 0.3499, 0.2084, 0.3957], ["Cl", "4e", 0.3523, 0.7008, 0.0081], ["Cl", "4e", 0.4987, 0.6354, 0.8112]], "relaxed_in": "r²SCAN+U+rVV10 (U = 1.4 eV on Ti)", "starting_structure": "a calculated one from the Materials Project"}, "values": {"gap_slope_with_pressure_meV_per_GPa": 21.1, "gap_slope_with_log_volume_eV": -0.47, "least_direct_gap_slope_with_log_volume_eV": -0.54, "log_moment_slope_with_log_volume": 0.11, "hydrostatic_bulk_modulus_GPa": 22.3}, "ground_state": {"method": "r²SCAN+U+rVV10", "program": "dft", "energy_above_hull_meV_per_atom": 0, "band_gap_eV": 1.81, "magnetic_order": "ferromagnetic", "kind_of_order_is_decided_in_this_method": false}, "notes_on_the_results": {"notes": ["With 2% less and more volume (steps of 0.02 in ln V), and the shape and atoms relaxed, in the same magnetic order, the pressure changes by +0.47 and −0.42 GPa, which is a bulk modulus of 22.3 GPa. Each 1% of volume changes a by 0.28%, b by 0.35% and c by 0.36%, and the angles too.", "The r²SCAN+U+rVV10 gap changes by +11 meV when squeezed and by −8 meV when stretched, so dE/d ln V is −0.47 eV and dE/dP is 21.1 meV per GPa.", "The least direct gap changes by +12 meV when squeezed and by −9 meV when stretched, so its dE/d ln V is −0.54 eV and its dE/dP is 24.2 meV per GPa.", "The integral of the spin density's size, which is 0.12 μB per atom, changes by −0.23% when squeezed and by +0.21% when stretched, so d ln m/d ln V is 0.11. The net moment doesn't change.", "A slope of under 1 eV in the volume is within the method's error, so even its sign is unsure.", "The remaining notes are on the crystal's structure and ground state.", "Learned potentials relaxed some other structures of this formula and put them higher, and DFT didn't calculate them, so one may still be lower.", "The magnetic order is undecided, since the lowest states are too close to rank with confidence. The spins lie 7.0 Å or more apart and hardly couple, so they would be paramagnetic at all but the lowest temperatures.", "The gap depends on the order: in r²SCAN+U+rVV10 and on the same k-points, another state, with opposed spins and no net moment, has a gap that is 0.09 eV wider."]}, "run_times": {"this_property": ["r²SCAN+U+rVV10 relaxation in a fixed cell, 9 runs (40 atoms, 36 k-points, spin-polarised): from 2.8 min (3 steps) to 6.2 min (4 steps) on 16 vCPUs, summing to 34 min.", "r²SCAN+U+rVV10 single point with band energies, 3 runs (40 atoms, 36 k-points, spin-polarised): from 84 s (bands at 10 k-points) to 1.9 min (bands at 41 k-points) on 16 vCPUs (AMD EPYC), summing to 5.1 min.", "Together these used 10 vCPU-hours."]}}